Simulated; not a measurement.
{"formula": "Li2HfO3", "space_group": "C2/c", "property": "point defect", "of": {"defect": "Al on Hf's site"}, "method": {"name": "HSE06 supercell at one k-point, with the atoms held where r²SCAN left them after a search in PBEsol, and corrected for its size", "program": "VASP 6.6.1, with our DFT code for the band gap and the permittivities, and pydefect 0.10.1 for the correction", "known_error": "Only two deep acceptors' levels were checked, which were 0.06 and 0.13 eV deeper than measured; it binds localised holes less deeply than our study in r²SCAN, by up to 2 eV in the widest gaps."}, "notes": ["Charges from +3 to −1 were calculated, in a supercell of 96 atoms whose images lie 10.7 Å apart. There, at one mean-value k-point, away from Γ, VASP relaxed 17 defect structures with PBEsol, and then, with r²SCAN, the best at each charge that the defect held. A relaxation stops, often at its first step in the second functional, once it is predicted to gain under 4 meV more in the first or 8 meV in the second, and that gain is counted. One that runs out of steps may have up to 50 meV left. The size correction (after Kumagai and Oba) uses a static permittivity of 19 to 47 by axis.", "Only the nearest neighbours are listed, so longer bonds may be left out.", "The remaining notes are on the crystal's structure and ground state.", "The gap in r²SCAN is typically 20 to 30% too narrow, by our tests."], "caution": "Some of these results are doubtful; see the notes after them.", "values": {"host_band_gap_eV": 6.02, "stable_charges": null, "transition_levels": [{"charges": "+2/0", "above_valence_band_eV": null, "below_conduction_band_eV": null}, {"charges": "0/-1", "above_valence_band_eV": 0.98, "below_conduction_band_eV": 5.03}]}, "structure": {"cell": {"a": 5.363, "b": 8.967, "c": 5.359, "beta": 112.29}, "sites": [["Li", "4e", 0, 0.2407, 0.25], ["Li", "4e", 0, 0.9249, 0.25], ["Hf", "4e", 0, 0.5913, 0.25], ["O", "4c", 0.25, 0.25, 0], ["O", "8f", 0.2298, 0.4243, 0.5135]], "relaxed_in": "r²SCAN", "starting_structure": "a calculated one from the Materials Cloud three-dimensional crystals database, as copied in the data set Massive Atomic Diversity"}, "ground_state": {"method": "r²SCAN", "program": "our DFT code", "energy_above_hull_meV_per_atom": 0, "magnetic_order": "none"}, "notes_on_the_results": {"notes": ["VASP then ran HSE06 on three of the defect's structures and on the perfect cell, with the atoms held. Those are the states that were stable in r²SCAN or might become so, and the hybrid hasn't tested any other charge. The valence-band top is the perfect cell's highest level, moved by r²SCAN's step from its k-point to the true top, and the gap of 6.0 eV is HSE06's by our DFT code. These values leave out spin–orbit coupling, which narrows the ground state's gap by 0.02 eV.", "As the Fermi level rises through the gap, the defect's charge seems to go from +2 to 0, then −1. (+2/0) isn't settled: at a charge of +1, a further electron may well be held like the one before it, but this method can't show by how much. Whatever that state's energy, the charges +2 and 0 cross 0.27 eV above the valence-band top and 5.74 eV below the conduction-band bottom. The charge of 0 may not be stable at all, since the state at a charge of +1 may lie lower. (0/−1) lies 0.98 eV above the valence-band top and 5.03 eV below the conduction-band bottom.", "Counting from the valence-band top, the study from r²SCAN's energies, in the same gap, has (0/−1) at 1.53 eV. That study's energy at a charge of 0 isn't plain r²SCAN's, whose self-interaction tends to spread a carrier. The trapped hole's energy is taken from its orbital, as calculated in the same structure without that carrier.", "At a charge of −1, it has 6 O at 1.90 to 2.02 Å, where Hf had 6 O at 2.06 to 2.11 Å. At a charge of 0, with one unpaired electron and 91% of the atoms' spin on two O, it has 6 O at 1.87 to 2.06 Å, where Hf had 6 O at 2.06 to 2.11 Å. At a charge of +2, with one unpaired electron and 79% of the atoms' spin on two O, it has 6 O at 1.81 to 1.97 Å, where Hf had 6 O at 2.06 to 2.11 Å, and lies 0.4 Å off the site, and 2 O atoms have moved 0.8 Å off their sites, and two O have formed a bond of 1.42 Å.", "At a charge of +2, HSE06 leaves a force of 2.0 eV/Å, net of any in the perfect cell, on an atom, so that state might gain up to some tenths of an eV by relaxing. With self-interaction taken out, the study in r²SCAN traps a hole 1.53 eV from the valence-band top, at a charge of 0. Methods can differ by half an eV or more on such a carrier, even on one structure.", "No starting structure put a second hole into the first one's distortion, so a state with two may lie lower than any here, which would deepen its level or add one.", "HSE06 often makes so wide a gap too narrow, by a few tenths of an eV or, in the widest, by over 2 eV, so levels may lie further from one edge or both than is given, and one just inside the true gap may be missed."]}, "run_times": {"this_property": ["Our DFT code, r²SCAN single point (12 atoms, 84 k-points): 6 s on 4 vCPUs (Intel Xeon 6975P-C).", "Our DFT code, HSE06 single point with band energies (12 atoms, 60 k-points, bands at 3 k-points): 42 s on 16 vCPUs (Intel Xeon).", "Our DFT code, r²SCAN single point with band energies (12 atoms, 180 k-points, bands at 4 k-points): 26 s on 4 vCPUs (Intel Xeon 6975P-C).", "Our DFT code, r²SCAN DFPT Γ-point phonons, permittivity and Born charges with their ground state (12 atoms, 84 k-points, further k-points of its own for the field's response): 33 s on 4 vCPUs (AMD EPYC 9R45).", "pydefect, finite-size charge corrections, 26 runs: 2 to 6 s each on 4 vCPUs, summing to 75 s.", "Its runs, timed or not, include those on the perfect crystal, and the semilocal search for the defect's structures."]}}